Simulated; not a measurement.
{"formula": "Ba8Bi4O17", "space_group": "I4mm", "property": "refractive index and optical absorption", "method": {"name": "r²SCAN by independent particles, moved to HSE06's gap, without excitons, local fields, phonons or spin–orbit coupling", "program": "dft", "known_error": "In our tests on 54 crystals with direct gaps over 1.2 eV, it missed the refractive index measured below the gap by 3% on average, while Abbe numbers were about a quarter too high, and absorption near the edge was often only half the measured."}, "notes": ["If p, d or f levels of Bi form a band edge, spin–orbit coupling mixes them, which can brighten a weak or forbidden transition, though not one that parity forbids, and can shrink the spread between polarisations.", "The onsets share the error of HSE06's gap. In our tests on 150 semiconductors to which it gave 1 to 4 eV, HSE06 missed the measured gap by 0.3 eV on average, and was up to about 1 eV too narrow in ionic ones.", "Coordinates of k are in the reciprocal axes of the conventional cell.", "The remaining notes are on the crystal's structure and ground state.", "The gap in r²SCAN is typically 20 to 30% too narrow, by our tests."], "structure": {"cell": {"a": 6.312, "c": 26.973}, "sites": [["Ba", "2a", 0, 0, 0], ["Ba", "2a", 0, 0, 0.3457], ["Ba", "4b", 0, 0.5, 0.0839], ["Ba", "4b", 0, 0.5, 0.2405], ["Ba", "4b", 0, 0.5, 0.4287], ["Bi", "2a", 0, 0, 0.1732], ["Bi", "2a", 0, 0, 0.5128], ["Bi", "2a", 0, 0, 0.6718], ["Bi", "2a", 0, 0, 0.8487], ["O", "2a", 0, 0, 0.0978], ["O", "2a", 0, 0, 0.2511], ["O", "2a", 0, 0, 0.4376], ["O", "2a", 0, 0, 0.5955], ["O", "2a", 0, 0, 0.7727], ["O", "8c", 0.2204, 0.2204, 0.8728], ["O", "8c", 0.2323, 0.2323, 0.5187], ["O", "8c", 0.2417, 0.2417, 0.1789]], "relaxed_in": "r²SCAN", "starting_structure": "a calculated one from the Materials Project"}, "values": {"refractive_index_at_long_wavelengths": 2.16, "electronic_permittivity": 4.65, "refractive_index_at_589_nm": 2.38, "refractive_index_at_589_nm_by_polarisation": {"across c": 2.4, "along c": 2.35}, "birefringence_at_long_wavelengths": 0.021, "birefringence_at_589_nm": 0.046, "abbe_number": null, "onset_of_direct_absorption_at_1_per_μm_eV": 2.31, "onset_above_band_gap_eV": 0.63, "onset_of_direct_absorption_at_10_per_μm_eV": 2.58, "direct_absorption_at_589_nm_per_μm": 0, "efficiency_of_an_ideal_solar_cell_0.5_μm_thick_by_direct_absorption_percent": 10.2}, "ground_state": {"method": "r²SCAN", "program": "dft", "energy_above_hull_meV_per_atom": 45, "magnetic_order": "none"}, "notes_on_the_results": {"notes": ["Every transition is moved up by 0.62 eV, which makes the least direct gap 2.29 eV, as in HSE06. The band gap in HSE06 is 1.68 eV, and without phonons nothing is absorbed between the two.", "The transition across r²SCAN's least direct gap, at the zone-boundary point k = (0.5, 0.5, 0.5), is weak: its Kane energy 2|p|²/m is 0.28 eV, as a mean over polarisations (0.00 across c and 0.84 along c). The first transition at that point whose mean Kane energy is 1 eV or more lies 2.18 eV higher.", "Some polarisation reaches 1 per μm at 2.29 eV, and at 2.54 eV all of them do, a spread of 0.25 eV. By axis, it is first reached at 2.54 eV across c and 2.29 eV along c.", "Up to 9 eV, the mean ε₂, smoothed by 0.1 eV, has peaks of 3.7 at 2.7 eV, 2.7 at 4.5 eV, 4.8 at 6.7 eV and 5.2 at 7.2 eV.", "The mean index rises by 0.7427 from 656 to 486 nm, for an Abbe number of 1.9, which doesn't count, since the crystal absorbs at or near those wavelengths.", "Sunlight (AM1.5G) offers 23.0 mA/cm² above the band gap of 1.68 eV, of which a film 500 nm thick on a mirror, with no reflection at its front, absorbs 8.2 by direct transitions. With only the radiative loss of a perfect absorber with that gap, a film's efficiency would be 10.2%. With so indirect a gap a real film also absorbs with a phonon's help, as silicon does, and could be far more efficient.", "Spin–orbit coupling, which is left out, narrows the band gap by 0.07 eV, but hardly changes the least direct one.", "The remaining notes are on the crystal's structure and ground state.", "Another structure of this formula, one from the Materials Project in space group Cm, lies 35 meV per atom below the crystal."]}, "run_times": {"this_property": ["HSE06 single point with band energies (29 atoms, 25 k-points, bands at 4 k-points): 52 s on 16 vCPUs (AMD EPYC).", "r²SCAN single point with independent-particle optics (29 atoms, 75 k-points, 267 bands, k·p interpolation between the k-points): 3.1 min on 4 vCPUs (AMD EPYC).", "r²SCAN single point with independent-particle optics (29 atoms, 75 k-points, 1 k-point for the optics, 85 empty bands): 1.9 min on 4 vCPUs (AMD EPYC).", "Together these used 34 vCPU-minutes."]}}